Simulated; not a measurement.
{"formula": "BaSrAuGe2Si", "space_group": "Fmmm", "property": "optical response and colour of a metal", "method": {"name": "r²SCAN", "program": "dft", "known_error": "In our tests on 21 metals, its reflectance near 633 nm missed the measured one by 4 percentage points in the median, but by 19 to 28 in copper, TiN and AuAl₂, and in an earlier test by 38 in VN."}, "notes": ["The spectrum is that of independent particles, without local fields or spin–orbit coupling. The free electrons' damping isn't calculated, but taken as 0.1 eV. The transitions between bands are smeared by 0.1 eV, and their lifetimes, which would smooth peaks and dips, are left out.", "A reflectance is a flat surface's at normal incidence, and the colour is that of its mirror reflection in daylight. They and ε are means over polarisations. The film is free-standing and has that mean ε, and the sunlight is AM1.5G. The sphere is far smaller than the wavelength, and a value for a range is a mean over photon energy. The dip is the lowest clear local minimum from 390 to 750 nm, and its place is only rough.", "The lowest plasmon is taken as the first energy at which ε₁ rises through zero with an ε₂ under 2, or under 5 if that zero is sharp. The strongest peak of energy loss can lie far higher. Over 8 eV ε₁ often grazes zero, so the plasmon can be many eV wide, and another zero could have counted. Its energy hasn't been tested against measurement."], "values": {"unscreened_plasma_energy_of_free_electrons_eV": 1.68, "least_unscreened_plasma_energy_over_polarisations_eV": 1.3, "polarisation_of_plasmon_and_onset": "along c", "lowest_plasmon_eV": 12.06, "interband_onset_eV": null, "reflectance_percent": {"450 nm": 43, "550 nm": 43, "633 nm": 42, "650 nm": 41}, "permittivity_at_633_nm": {"ε1": 7.5, "ε2": 17}, "dip_in_reflectance": {"wavelength_nm": 410, "reflectance_percent": 40}, "interband_ε2": {"0.5 eV": 26, "0.75 eV": 27, "1 eV": 15, "1.25 eV": 13, "1.5 eV": 13, "2 eV": 16, "3 eV": 11, "5 eV": 6.7}, "colour_CIELAB": {"L*": 72, "a*": -1, "b*": 0, "C*": 1}, "sunlight_absorbed_by_an_opaque_piece_percent": 57, "daylight_through_a_10_nm_film_percent": 29, "width_of_hyperbolic_range_eV": 0.0, "absorption_of_a_small_sphere_in_water_um2_per_um3": {"400 to 700 nm": 12, "700 to 1350 nm": 6.2}, "mean_interband_ε2_from_800_to_2500_nm": 19}, "structure": {"cell": {"a": 8.629, "b": 9.68, "c": 14.914}, "sites": [["Ba", "8h", 0, 0.2498, 0], ["Sr", "8f", 0.25, 0.25, 0.25], ["Au", "8i", 0, 0, 0.1744], ["Ge", "16n", 0.2454, 0, 0.415], ["Si", "8i", 0, 0, 0.3352]], "relaxed_in": "r²SCAN", "starting_structure": "a calculated one from the Open Quantum Materials Database"}, "ground_state": {"method": "r²SCAN", "program": "dft", "energy_above_hull_meV_per_atom": 8, "magnetic_order": "none"}, "notes_on_the_results": {"notes": ["The free electrons' plasma energy is 1.68 eV (1.7 along a, 1.3 along b and 2.0 along c). The plasmon is given for light polarised along c, where the crystal conducts best. That polarisation's ε₁ first rises through zero at 0.28 eV, but with an ε₂ of 39 that is too damped to count as a plasmon. The lowest zero that is sharp, or has little loss, is the plasmon at 12.06 eV.", "Up to 8 eV, the mean ε₂ of the transitions between bands has local peaks of 34 at 0.6 eV and 17 at 2.0 eV. For light polarised along c, the ε₂ of the transitions between bands is already over 1 at 0.3 eV, the lowest energy that is looked at, so no onset is given. A clear window, in which it stays under 1 just above the plasmon, is looked for only where the plasmon lies under 5 eV.", "At 633 nm, by axis, ε is 7.5 + 22i along a, 6.1 + 2.9i along b and 9.0 + 25i along c. Depending on the polarisation, it reflects 51% along a, 21% along b and 53% along c, a contrast of 32 points.", "Between 0.5 and 5 eV, a small sphere of it in water absorbs with its most prominent peak at 1.05 eV, where its cross-section for each volume is 6.8 μm² per μm³ and ε is 0.51 + 6.8i for the polarisation that absorbs most. By 5 eV that cross-section has risen further, to 70. The sphere's plasmon needs ε₁ near −3.5 and a small ε₂.", "From 3.26 eV to 6.12 eV, ε₁ is negative for one polarisation and positive for another, and that is the widest of several such stretches. But to count as hyperbolic it has to be larger in size than ε₂ in both, and no such range is 0.05 eV wide. Within that stretch it comes nearest at 4.79 eV, where ε is −3.1 + 6.3i along a, 4.2 + 7.8i along b and −3.7 + 6.9i along c."]}, "run_times": {"this_property": ["r²SCAN single point with independent-particle optics (12 atoms, 180 k-points, 178 bands, k·p interpolation between the k-points): 2.1 min on 4 vCPUs (AMD EPYC)."]}}